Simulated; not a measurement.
{"material": "amorphous Mg₀.₅Nd₀.₅O₀.₉₁N₀.₂₃ on GaSb", "family": "amorphous insulators on silicon, germanium and other cubic channels", "design": {"channel": "GaSb", "host": "Mg", "guest": "Nd", "share": 0.5, "nitrogen": 0.2}, "what": "one periodic stack of amorphous Mg₀.₅Nd₀.₅O₀.₉₁N₀.₂₃ and GaSb(001), with two interfaces", "formula": "Ga48Mg39Nd39N21O78Sb40", "method": "A stack is periodic, with two abrupt interfaces on GaSb(001), and has no native oxide, interlayer, hydrogen or fixed charge. Both of the channel's faces end in Ga. The insulator has just enough extra anions to take the electrons of the faces' cut bonds. The insulator was melted and quenched between the faces by the learned potential PET-MAD, with every mass set to 25 u, under restraints that keep the channel whole, its back bonds free of anions, the anions apart and the film unpolarised. Then r²SCAN relaxed it for up to about eight steps at one k-point, with the channel's inner planes held, and lined up the two sides by the potentials at their atoms. The insulator's edges are medians over 6 cells of the glass alone, which PET-MAD quenched and r²SCAN relaxed. They are from PBE0 with 1/ε∞ of exact exchange, in one snapshot of PET-MAD's zero-point and 300 K vibrations. The channel's edges are HSE06's at r²SCAN's lattice, with the valence edge raised as spin–orbit coupling raises r²SCAN's. The code is our DFT code, but for the channel's lattice and spin–orbit shift and the glass's ε∞, which are VASP's.", "check_against_measurements": {"summary": "This method failed its check, against internal photoemission from one group on 12 channels and photoemission from seven groups on silicon. Between channels, a change in the insulator's conduction edge over the channel's valence edge was 0.68 eV off (root mean square), where 0.5 was allowed and predicting no change gives 0.70. A change of insulator was 0.69 eV off for electrons, against 0.64, and 0.87 for holes, against 0.92. Without silica, both were about twice as far off as predicting no change. Against internal photoemission, the conduction edges of insulators other than silica lay 0.5 eV too low on silicon, on average, and 0.5 eV too high on germanium. Barriers for holes were 0.7 eV too high on average, and Al₂O₃'s and HfO₂'s on silicon 0.9 to 2.3 eV too high. Nine of the alloy channels weren't compared, SiGe among them. The channel's gap, which the barrier for electrons subtracts, is unchecked, as are the density, the permittivity and the bonds.", "properties": {}}, "known_limit": "Where our DFT code holds a lanthanide's 4f shell in the core, it uses pslibrary's PAW files with an added f projector. That projector was set by agreement with VASP, so a repeat in VASP isn't wholly independent.", "caveats": ["The potential feels no long-range field, and it sets where the ions near the interface end up, and so the interface's dipole. Melting eight pairs again in r²SCAN moved their mean barriers by up to 0.7 eV, and the standard errors leave that out.", "A stack has a gap if r²SCAN gives it over 0.3 eV at its one k-point. The others are averaged in, and the mean is unsound if they are the majority.", "The learned potential treated Nd as La. DFT has Nd with its 4f shell in the core, so the edges leave out any 4f levels.", "By our own rule, a cell is partly crystallised if its cations' strongest Bragg peak is over half a perfect crystal's. Glassy ones have 0.15 to 0.4 of it, and some lie between.", "The hybrid's gaps of these glasses can miss those of real films by about 2 eV either way. Silica's is 9.9 eV against a measured 8.9 (Afanas'ev and Stesmans, 2000)."], "this_stack": {"electron_barrier_ev": 1.621, "hole_barrier_ev": 1.327, "r2scan_gap_at_one_k_point_ev": 0.986}, "mean_of_all_stacks": {"electron_barrier_ev": 1.509, "hole_barrier_ev": 1.439, "percent_with_a_gap": 60.0}, "partly_crystallised": false, "strongest_bragg_peak_of_the_cations": 0.159, "mean_atom_of_the_channel_faces": {"bonds_to_insulator_anions": 1.75, "bonds_to_insulator_cations": 0.125, "bonds_along_the_face": 0.0, "share_with_under_four_bonds": 0.312}, "largest_force_left_ev_angstrom": 0.065, "quench_ps": 13.8, "structure_from_learned_potential": {"lattice_angstrom": [[12.272, 0.0, 0.0], [0.0, 12.272, 0.0], [0.0, 0.0, 36.279]], "sites_fractional": [["Ga", 0.9536, 0.9658, 0.4149], ["Ga", 0.2918, 0.2772, 0.4129], ["Ga", 0.9956, 0.4459, 0.4371], ["Ga", 0.2325, 0.8438, 0.4325], ["Ga", 0.4814, 0.9803, 0.4291], ["Ga", 0.7826, 0.267, 0.4297], ["Ga", 0.538, 0.5317, 0.4096], ["Ga", 0.7278, 0.7079, 0.4301], ["Sb", 0.1263, 0.3754, 0.3817], ["Sb", 0.3863, 0.1156, 0.3804], ["Sb", 0.1149, 0.8811, 0.3759], ["Sb", 0.3635, 0.6389, 0.3878], ["Sb", 0.6359, 0.3631, 0.3823], ["Sb", 0.8692, 0.1313, 0.3784], ["Sb", 0.626, 0.8663, 0.3863], ["Sb", 0.8834, 0.6084, 0.3894], ["Ga", 0.0031, 0.2499, 0.3381], ["Ga", 0.2516, 0.0039, 0.3369], ["Ga", 0.9891, 0.7348, 0.3398], ["Ga", 0.2546, 0.5056, 0.3404], ["Ga", 0.5038, 0.2502, 0.338], ["Ga", 0.7442, 0.9961, 0.3395], ["Ga", 0.4966, 0.7486, 0.3408], ["Ga", 0.755, 0.5019, 0.3407], ["Sb", 0.125, 0.125, 0.296], ["Sb", 0.375, 0.375, 0.296], ["Sb", 0.125, 0.625, 0.296], ["Sb", 0.375, 0.875, 0.296], ["Sb", 0.625, 0.125, 0.296], ["Sb", 0.875, 0.375, 0.296], ["Sb", 0.625, 0.625, 0.296], ["Sb", 0.875, 0.875, 0.296], ["Ga", 0.0, 0.0, 0.2537], ["Ga", 0.25, 0.25, 0.2537], ["Ga", 0.0, 0.5, 0.2537], ["Ga", 0.25, 0.75, 0.2537], ["Ga", 0.5, 0.0, 0.2537], ["Ga", 0.75, 0.25, 0.2537], ["Ga", 0.5, 0.5, 0.2537], ["Ga", 0.75, 0.75, 0.2537], ["Sb", 0.125, 0.375, 0.2114], ["Sb", 0.375, 0.125, 0.2114], ["Sb", 0.125, 0.875, 0.2114], ["Sb", 0.375, 0.625, 0.2114], ["Sb", 0.625, 0.375, 0.2114], ["Sb", 0.875, 0.125, 0.2114], ["Sb", 0.625, 0.875, 0.2114], ["Sb", 0.875, 0.625, 0.2114], ["Ga", 0.0, 0.25, 0.1691], ["Ga", 0.25, 0.0, 0.1691], ["Ga", 0.0, 0.75, 0.1691], ["Ga", 0.25, 0.5, 0.1691], ["Ga", 0.5, 0.25, 0.1691], ["Ga", 0.75, 0.0, 0.1691], ["Ga", 0.5, 0.75, 0.1691], ["Ga", 0.75, 0.5, 0.1691], ["Sb", 0.125, 0.125, 0.1269], ["Sb", 0.375, 0.375, 0.1269], ["Sb", 0.125, 0.625, 0.1269], ["Sb", 0.375, 0.875, 0.1269], ["Sb", 0.625, 0.125, 0.1269], ["Sb", 0.875, 0.375, 0.1269], ["Sb", 0.625, 0.625, 0.1269], ["Sb", 0.875, 0.875, 0.1269], ["Ga", 0.9996, 0.9965, 0.0836], ["Ga", 0.2561, 0.2475, 0.0838], ["Ga", 0.9954, 0.5023, 0.0865], ["Ga", 0.2554, 0.7498, 0.0817], ["Ga", 0.494, 0.0043, 0.0836], ["Ga", 0.7495, 0.2555, 0.0835], ["Ga", 0.5001, 0.4994, 0.0822], ["Ga", 0.7485, 0.7552, 0.0849], ["Sb", 0.1287, 0.386, 0.0456], ["Sb", 0.3785, 0.1289, 0.0373], ["Sb", 0.1347, 0.8869, 0.04], ["Sb", 0.3752, 0.6174, 0.0362], ["Sb", 0.6348, 0.3846, 0.0379], ["Sb", 0.8709, 0.1257, 0.0402], ["Sb", 0.6218, 0.879, 0.041], ["Sb", 0.8745, 0.6287, 0.0441], ["Ga", 0.0592, 0.2077, 0.0164], ["Ga", 0.2226, 0.0404, 0.9913], ["Ga", 0.0428, 0.7172, 0.0073], ["Ga", 0.2155, 0.5157, 0.9941], ["Ga", 0.527, 0.2422, 0.9969], ["Ga", 0.7112, 0.0372, 0.9968], ["Ga", 0.525, 0.7255, 0.9966], ["Ga", 0.7465, 0.5294, 0.9929], ["O", 0.4674, 0.0329, 0.9079], ["N", 0.8993, 0.3388, 0.4531], ["Mg", 0.9769, 0.5899, 0.9488], ["Mg", 0.4236, 0.4974, 0.546], ["N", 0.0361, 0.1082, 0.6721], ["Nd", 0.2847, 0.1244, 0.855], ["Nd", 0.2297, 0.3846, 0.5006], ["O", 0.7385, 0.7708, 0.4751], ["Nd", 0.3308, 0.6831, 0.4956], ["Mg", 0.7562, 0.2463, 0.5703], ["N", 0.7346, 0.903, 0.5451], ["Nd", 0.1109, 0.9235, 0.8244], ["N", 0.7036, 0.5259, 0.8679], ["N", 0.5096, 0.3149, 0.6456], ["Nd", 0.5753, 0.7466, 0.8081], ["N", 0.896, 0.6556, 0.8265], ["O", 0.6859, 0.3901, 0.5022], ["Nd", 0.6107, 0.4834, 0.6295], ["Nd", 0.3981, 0.953, 0.7679], ["O", 0.3188, 0.744, 0.6818], ["O", 0.9673, 0.8831, 0.6133], ["O", 0.9738, 0.3319, 0.6387], ["O", 0.4567, 0.5648, 0.5949], ["Mg", 0.9728, 0.1815, 0.6261], ["Mg", 0.1368, 0.2435, 0.6935], ["N", 0.0256, 0.5849, 0.896], ["O", 0.9429, 0.6136, 0.6078], ["O", 0.4839, 0.498, 0.9065], ["Nd", 0.678, 0.0821, 0.9057], ["Mg", 0.0693, 0.9509, 0.6479], ["O", 0.4185, 0.3442, 0.5329], ["O", 0.7176, 0.8748, 0.7951], ["Mg", 0.3034, 0.7559, 0.8533], ["Nd", 0.9036, 0.3104, 0.9559], ["Nd", 0.7201, 0.9606, 0.4819], ["Nd", 0.9278, 0.1795, 0.8688], ["O", 0.3627, 0.8996, 0.4483], ["O", 0.7524, 0.3961, 0.5969], ["O", 0.4488, 0.2212, 0.7316], ["O", 0.2325, 0.9875, 0.6393], ["O", 0.2599, 0.9481, 0.9532], ["Nd", 0.8128, 0.8457, 0.8504], ["Nd", 0.0714, 0.0011, 0.7328], ["N", 0.6674, 0.9832, 0.6458], ["Mg", 0.8992, 0.5968, 0.6578], ["O", 0.1877, 0.7435, 0.6012], ["Nd", 0.7083, 0.6232, 0.7162], ["Mg", 0.8187, 0.7463, 0.523], ["O", 0.3081, 0.2449, 0.9052], ["Nd", 0.3123, 0.901, 0.5857], ["Nd", 0.9635, 0.7009, 0.7646], ["N", 0.7978, 0.2333, 0.9143], ["Mg", 0.4182, 0.5261, 0.858], ["O", 0.4477, 0.6824, 0.8562], ["O", 0.6737, 0.2467, 0.7827], ["Nd", 0.7601, 0.0528, 0.7802], ["O", 0.1776, 0.7966, 0.4752], ["O", 0.6456, 0.6422, 0.9768], ["Nd", 0.4103, 0.1337, 0.6714], ["O", 0.2193, 0.9136, 0.7659], ["N", 0.2647, 0.2538, 0.6564], ["Mg", 0.409, 0.9216, 0.9406], ["Mg", 0.7549, 0.1118, 0.6529], ["Nd", 0.4937, 0.7311, 0.6599], ["Nd", 0.7748, 0.8176, 0.6465], ["O", 0.2933, 0.4232, 0.7321], ["O", 0.8706, 0.7154, 0.6917], ["O", 0.0404, 0.2996, 0.91], ["O", 0.1448, 0.6435, 0.7435], ["O", 0.7347, 0.615, 0.5397], ["Nd", 0.0691, 0.461, 0.6108], ["Mg", 0.6494, 0.5467, 0.4977], ["O", 0.7944, 0.4819, 0.6743], ["Nd", 0.0568, 0.2516, 0.7836], ["O", 0.7736, 0.7396, 0.9051], ["O", 0.7998, 0.0447, 0.8524], ["Nd", 0.5155, 0.26, 0.8175], ["O", 0.6613, 0.6755, 0.6219], ["N", 0.1246, 0.6249, 0.9757], ["N", 0.918, 0.9512, 0.4623], ["Mg", 0.8202, 0.3499, 0.644], ["Nd", 0.575, 0.7157, 0.5608], ["Nd", 0.5974, 0.9996, 0.5878], ["O", 0.6146, 0.1332, 0.9751], ["O", 0.5212, 0.0243, 0.4767], ["O", 0.0865, 0.1621, 0.5867], ["O", 0.6316, 0.5922, 0.443], ["O", 0.6516, 0.0711, 0.728], ["Mg", 0.2401, 0.7472, 0.7714], ["Mg", 0.312, 0.267, 0.7527], ["O", 0.7587, 0.9721, 0.9531], ["O", 0.6005, 0.8547, 0.865], ["Mg", 0.2832, 0.6131, 0.5904], ["N", 0.4102, 0.7585, 0.7769], ["N", 0.1352, 0.1589, 0.9765], ["Nd", 0.7794, 0.4941, 0.8095], ["Nd", 0.4399, 0.2499, 0.5878], ["O", 0.3017, 0.0312, 0.5385], ["O", 0.6314, 0.5891, 0.7747], ["O", 0.485, 0.8393, 0.6029], ["Mg", 0.8421, 0.5291, 0.5706], ["N", 0.6368, 0.7881, 0.6951], ["O", 0.564, 0.2362, 0.8807], ["O", 0.1196, 0.8681, 0.6909], ["O", 0.1378, 0.4226, 0.7968], ["Nd", 0.3539, 0.4218, 0.6684], ["O", 0.0906, 0.4984, 0.472], ["Mg", 0.6004, 0.9485, 0.6971], ["Mg", 0.041, 0.5766, 0.5184], ["Mg", 0.2815, 0.8968, 0.6827], ["Nd", 0.1227, 0.8224, 0.9303], ["Nd", 0.0647, 0.4355, 0.8613], ["Mg", 0.9298, 0.4521, 0.709], ["O", 0.0223, 0.3296, 0.7234], ["O", 0.1661, 0.737, 0.8209], ["O", 0.5036, 0.5967, 0.5144], ["O", 0.236, 0.5316, 0.6341], ["O", 0.9294, 0.3266, 0.8298], ["N", 0.9816, 0.7324, 0.5304], ["Mg", 0.2833, 0.4036, 0.8195], ["Nd", 0.782, 0.7914, 0.9647], ["O", 0.924, 0.1262, 0.7538], ["O", 0.8265, 0.1484, 0.6076], ["O", 0.6035, 0.1899, 0.5576], ["N", 0.9721, 0.4389, 0.5478], ["Mg", 0.153, 0.4846, 0.7471], ["O", 0.1854, 0.171, 0.7405], ["O", 0.3079, 0.9222, 0.8517], ["Nd", 0.4404, 0.5522, 0.758], ["O", 0.2384, 0.4377, 0.9496], ["Mg", 0.9264, 0.2013, 0.7054], ["O", 0.9772, 0.8906, 0.7805], ["O", 0.498, 0.7971, 0.9525], ["O", 0.4304, 0.0772, 0.6083], ["Nd", 0.9669, 0.1466, 0.4794], ["Mg", 0.1985, 0.5712, 0.9148], ["O", 0.4064, 0.8174, 0.5295], ["Mg", 0.0115, 0.2741, 0.5507], ["Mg", 0.4527, 0.1883, 0.9183], ["Mg", 0.0247, 0.747, 0.5847], ["O", 0.0455, 0.0017, 0.5236], ["O", 0.0323, 0.5316, 0.6773], ["N", 0.8344, 0.4892, 0.9526], ["Nd", 0.9022, 0.0019, 0.5649], ["N", 0.2635, 0.5525, 0.5366], ["O", 0.7193, 0.167, 0.4615], ["Nd", 0.6289, 0.2569, 0.7216], ["N", 0.8731, 0.1996, 0.53], ["O", 0.3514, 0.3263, 0.454], ["O", 0.479, 0.3042, 0.9539], ["Mg", 0.8437, 0.6041, 0.8844], ["O", 0.7875, 0.2381, 0.6829], ["N", 0.439, 0.4435, 0.8092], ["Mg", 0.3746, 0.3962, 0.9252], ["O", 0.122, 0.2315, 0.5119], ["O", 0.2404, 0.7207, 0.9019], ["O", 0.4595, 0.0654, 0.8204], ["O", 0.0167, 0.8507, 0.8743], ["Mg", 0.1807, 0.2769, 0.9376], ["O", 0.304, 0.2473, 0.8081], ["Mg", 0.3889, 0.9556, 0.5012], ["Mg", 0.1602, 0.0988, 0.5396], ["Mg", 0.848, 0.3639, 0.5074], ["Nd", 0.5747, 0.6808, 0.9037], ["Nd", 0.1493, 0.6817, 0.6723], ["Mg", 0.1817, 0.1363, 0.63], ["Nd", 0.5708, 0.2517, 0.4955], ["Mg", 0.037, 0.8557, 0.4971], ["O", 0.9615, 0.7591, 0.9634], ["Nd", 0.6518, 0.3941, 0.9092], ["O", 0.4229, 0.96, 0.7021], ["O", 0.8713, 0.5361, 0.7512], ["O", 0.259, 0.4766, 0.8698], ["O", 0.5267, 0.5479, 0.6912], ["Mg", 0.0412, 0.6964, 0.8544], ["O", 0.0999, 0.1193, 0.8363], ["Mg", 0.4728, 0.954, 0.8601]]}, "structure_after_r2scan": {"lattice_angstrom": [[12.272, 0.0, 0.0], [0.0, 12.272, 0.0], [0.0, 0.0, 36.279]], "sites_fractional": [["Ga", 0.9508, 0.9708, 0.4168], ["Ga", 0.2844, 0.2767, 0.413], ["Ga", 0.993, 0.4394, 0.4387], ["Ga", 0.2316, 0.8377, 0.4335], ["Ga", 0.4779, 0.9799, 0.4313], ["Ga", 0.7776, 0.2636, 0.4312], ["Ga", 0.5345, 0.5344, 0.4112], ["Ga", 0.7224, 0.7139, 0.4308], ["Sb", 0.1213, 0.3758, 0.3812], ["Sb", 0.3866, 0.1174, 0.3814], ["Sb", 0.1122, 0.8837, 0.3777], ["Sb", 0.3616, 0.6404, 0.3882], ["Sb", 0.6345, 0.3675, 0.3833], ["Sb", 0.8661, 0.1323, 0.3788], ["Sb", 0.6208, 0.8676, 0.3868], ["Sb", 0.8803, 0.6106, 0.3914], ["Ga", 0.0012, 0.2481, 0.3379], ["Ga", 0.251, 0.0039, 0.338], ["Ga", 0.989, 0.7351, 0.341], ["Ga", 0.2536, 0.5051, 0.3408], ["Ga", 0.5051, 0.2519, 0.3387], ["Ga", 0.7433, 0.9957, 0.34], ["Ga", 0.4959, 0.749, 0.3409], ["Ga", 0.7565, 0.5041, 0.3413], ["Sb", 0.125, 0.125, 0.296], ["Sb", 0.375, 0.375, 0.296], ["Sb", 0.125, 0.625, 0.296], ["Sb", 0.375, 0.875, 0.296], ["Sb", 0.625, 0.125, 0.296], ["Sb", 0.875, 0.375, 0.296], ["Sb", 0.625, 0.625, 0.296], ["Sb", 0.875, 0.875, 0.296], ["Ga", 0.0, 0.0, 0.2537], ["Ga", 0.25, 0.25, 0.2537], ["Ga", 0.0, 0.5, 0.2537], ["Ga", 0.25, 0.75, 0.2537], ["Ga", 0.5, 0.0, 0.2537], ["Ga", 0.75, 0.25, 0.2537], ["Ga", 0.5, 0.5, 0.2537], ["Ga", 0.75, 0.75, 0.2537], ["Sb", 0.125, 0.375, 0.2114], ["Sb", 0.375, 0.125, 0.2114], ["Sb", 0.125, 0.875, 0.2114], ["Sb", 0.375, 0.625, 0.2114], ["Sb", 0.625, 0.375, 0.2114], ["Sb", 0.875, 0.125, 0.2114], ["Sb", 0.625, 0.875, 0.2114], ["Sb", 0.875, 0.625, 0.2114], ["Ga", 0.0, 0.25, 0.1691], ["Ga", 0.25, 0.0, 0.1691], ["Ga", 0.0, 0.75, 0.1691], ["Ga", 0.25, 0.5, 0.1691], ["Ga", 0.5, 0.25, 0.1691], ["Ga", 0.75, 0.0, 0.1691], ["Ga", 0.5, 0.75, 0.1691], ["Ga", 0.75, 0.5, 0.1691], ["Sb", 0.125, 0.125, 0.1269], ["Sb", 0.375, 0.375, 0.1269], ["Sb", 0.125, 0.625, 0.1269], ["Sb", 0.375, 0.875, 0.1269], ["Sb", 0.625, 0.125, 0.1269], ["Sb", 0.875, 0.375, 0.1269], ["Sb", 0.625, 0.625, 0.1269], ["Sb", 0.875, 0.875, 0.1269], ["Ga", 0.9998, 0.9955, 0.0832], ["Ga", 0.2584, 0.2452, 0.0833], ["Ga", 0.9963, 0.5009, 0.086], ["Ga", 0.2562, 0.7494, 0.081], ["Ga", 0.4936, 0.0039, 0.0825], ["Ga", 0.7494, 0.2553, 0.0827], ["Ga", 0.4991, 0.4995, 0.0814], ["Ga", 0.7483, 0.7556, 0.0843], ["Sb", 0.1301, 0.3836, 0.0449], ["Sb", 0.3756, 0.1252, 0.0352], ["Sb", 0.1312, 0.8824, 0.039], ["Sb", 0.3739, 0.6161, 0.0345], ["Sb", 0.6329, 0.3837, 0.037], ["Sb", 0.8687, 0.1234, 0.039], ["Sb", 0.621, 0.8772, 0.0397], ["Sb", 0.8732, 0.6263, 0.0438], ["Ga", 0.0556, 0.2078, 0.0148], ["Ga", 0.2156, 0.033, 0.9897], ["Ga", 0.0372, 0.7143, 0.0054], ["Ga", 0.2127, 0.5129, 0.9922], ["Ga", 0.526, 0.2401, 0.9952], ["Ga", 0.7097, 0.0336, 0.9949], ["Ga", 0.5259, 0.7242, 0.9947], ["Ga", 0.746, 0.5279, 0.9919], ["O", 0.4714, 0.0266, 0.9074], ["N", 0.8956, 0.3333, 0.4549], ["Mg", 0.9724, 0.5838, 0.9468], ["Mg", 0.416, 0.4944, 0.5472], ["N", 0.0197, 0.1017, 0.6737], ["Nd", 0.2787, 0.1183, 0.8524], ["Nd", 0.2253, 0.3811, 0.5018], ["O", 0.7321, 0.7781, 0.4755], ["Nd", 0.3221, 0.6813, 0.4994], ["Mg", 0.7496, 0.2426, 0.5715], ["N", 0.73, 0.9071, 0.5468], ["Nd", 0.1053, 0.9164, 0.824], ["N", 0.6957, 0.5258, 0.8673], ["N", 0.4905, 0.3146, 0.6405], ["Nd", 0.5687, 0.741, 0.8071], ["N", 0.8834, 0.6609, 0.824], ["O", 0.6795, 0.3901, 0.503], ["Nd", 0.5996, 0.4763, 0.63], ["Nd", 0.3946, 0.9461, 0.7665], ["O", 0.3145, 0.7404, 0.682], ["O", 0.9544, 0.8816, 0.6141], ["O", 0.9633, 0.3312, 0.6402], ["O", 0.4515, 0.5706, 0.5955], ["Mg", 0.9653, 0.1814, 0.6273], ["Mg", 0.1208, 0.238, 0.6948], ["N", 0.0176, 0.576, 0.8932], ["O", 0.9345, 0.6148, 0.6104], ["O", 0.4821, 0.4947, 0.9058], ["Nd", 0.6756, 0.0818, 0.904], ["Mg", 0.0576, 0.9455, 0.6493], ["O", 0.4103, 0.3409, 0.533], ["O", 0.7089, 0.8705, 0.7952], ["Mg", 0.299, 0.753, 0.8534], ["Nd", 0.8998, 0.3071, 0.9523], ["Nd", 0.7139, 0.9643, 0.4849], ["Nd", 0.9231, 0.1771, 0.8674], ["O", 0.3577, 0.9024, 0.4501], ["O", 0.7413, 0.3923, 0.5981], ["O", 0.4402, 0.2222, 0.7276], ["O", 0.2241, 0.9842, 0.6404], ["O", 0.2522, 0.9411, 0.9513], ["Nd", 0.804, 0.8394, 0.8491], ["Nd", 0.0665, 0.9979, 0.734], ["N", 0.6705, 0.9748, 0.6472], ["Mg", 0.8917, 0.597, 0.6608], ["O", 0.1803, 0.744, 0.6046], ["Nd", 0.6963, 0.6144, 0.7153], ["Mg", 0.812, 0.7472, 0.5238], ["O", 0.3035, 0.2347, 0.9032], ["Nd", 0.3149, 0.9034, 0.589], ["Nd", 0.9509, 0.7033, 0.7591], ["N", 0.7912, 0.2323, 0.9119], ["Mg", 0.417, 0.5221, 0.8567], ["O", 0.4439, 0.6786, 0.8552], ["O", 0.6642, 0.2285, 0.7842], ["Nd", 0.7561, 0.0463, 0.7821], ["O", 0.1743, 0.7941, 0.4764], ["O", 0.6486, 0.6439, 0.976], ["Nd", 0.398, 0.1347, 0.6703], ["O", 0.215, 0.9157, 0.7663], ["N", 0.2497, 0.2478, 0.6593], ["Mg", 0.4033, 0.9134, 0.9379], ["Mg", 0.7632, 0.0991, 0.6552], ["Nd", 0.4857, 0.7172, 0.6588], ["Nd", 0.7611, 0.8067, 0.6476], ["O", 0.2871, 0.4257, 0.7318], ["O", 0.8594, 0.715, 0.695], ["O", 0.0371, 0.2929, 0.9082], ["O", 0.1309, 0.6466, 0.7433], ["O", 0.7258, 0.6168, 0.5401], ["Nd", 0.054, 0.4641, 0.6132], ["Mg", 0.6415, 0.5464, 0.4985], ["O", 0.7837, 0.4807, 0.6743], ["Nd", 0.0501, 0.2473, 0.7836], ["O", 0.7682, 0.7352, 0.9034], ["O", 0.7947, 0.0404, 0.8525], ["Nd", 0.5075, 0.2541, 0.8175], ["O", 0.6548, 0.6669, 0.6213], ["N", 0.1179, 0.6191, 0.9746], ["N", 0.9121, 0.9539, 0.4639], ["Mg", 0.8087, 0.3457, 0.6453], ["Nd", 0.5649, 0.709, 0.5627], ["Nd", 0.5964, 0.9934, 0.591], ["O", 0.6154, 0.1323, 0.9743], ["O", 0.519, 0.0208, 0.4789], ["O", 0.0782, 0.1599, 0.5883], ["O", 0.6295, 0.5953, 0.4438], ["O", 0.6457, 0.0546, 0.7302], ["Mg", 0.2315, 0.7466, 0.771], ["Mg", 0.3047, 0.2636, 0.7512], ["O", 0.7537, 0.9692, 0.951], ["O", 0.5963, 0.8458, 0.8636], ["Mg", 0.2733, 0.6122, 0.5917], ["N", 0.4046, 0.7525, 0.7755], ["N", 0.1319, 0.1554, 0.9758], ["Nd", 0.7758, 0.5052, 0.8081], ["Nd", 0.4386, 0.2365, 0.5854], ["O", 0.2957, 0.0276, 0.5414], ["O", 0.6261, 0.5867, 0.7738], ["O", 0.4853, 0.8365, 0.605], ["Mg", 0.8316, 0.5302, 0.5722], ["N", 0.6227, 0.7777, 0.6945], ["O", 0.5584, 0.2335, 0.8788], ["O", 0.1105, 0.8623, 0.6919], ["O", 0.1321, 0.417, 0.7964], ["Nd", 0.3401, 0.4128, 0.6682], ["O", 0.0867, 0.4914, 0.4738], ["Mg", 0.5905, 0.9397, 0.6965], ["Mg", 0.0363, 0.5729, 0.5205], ["Mg", 0.2745, 0.8933, 0.6839], ["Nd", 0.1174, 0.8163, 0.9277], ["Nd", 0.0632, 0.4254, 0.8605], ["Mg", 0.9203, 0.4459, 0.7095], ["O", 0.0071, 0.3216, 0.725], ["O", 0.1639, 0.7349, 0.8213], ["O", 0.4947, 0.5948, 0.515], ["O", 0.2262, 0.5261, 0.6345], ["O", 0.9278, 0.3207, 0.8295], ["N", 0.9754, 0.7294, 0.5313], ["Mg", 0.2796, 0.3988, 0.8179], ["Nd", 0.7784, 0.7893, 0.9609], ["O", 0.9183, 0.1189, 0.7567], ["O", 0.8206, 0.1437, 0.6083], ["O", 0.5992, 0.1828, 0.5572], ["N", 0.9644, 0.439, 0.5506], ["Mg", 0.1455, 0.4873, 0.7475], ["O", 0.1742, 0.1668, 0.7413], ["O", 0.2988, 0.9212, 0.8538], ["Nd", 0.4363, 0.5497, 0.7567], ["O", 0.2352, 0.4322, 0.9485], ["Mg", 0.9137, 0.194, 0.7087], ["O", 0.9756, 0.8879, 0.7791], ["O", 0.4955, 0.7896, 0.9501], ["O", 0.4268, 0.0675, 0.6095], ["Nd", 0.9633, 0.1464, 0.4831], ["Mg", 0.1936, 0.5648, 0.9125], ["O", 0.3967, 0.8135, 0.5332], ["Mg", 0.0054, 0.2743, 0.5526], ["Mg", 0.449, 0.1819, 0.9167], ["Mg", 0.0161, 0.748, 0.5857], ["O", 0.0364, 0.0008, 0.5254], ["O", 0.0249, 0.532, 0.6797], ["N", 0.8293, 0.4843, 0.9512], ["Nd", 0.8936, 0.0007, 0.5669], ["N", 0.2548, 0.5491, 0.5382], ["O", 0.7074, 0.1665, 0.4619], ["Nd", 0.6227, 0.2341, 0.7244], ["N", 0.8662, 0.1995, 0.5316], ["O", 0.3395, 0.3291, 0.4542], ["O", 0.477, 0.2994, 0.9519], ["Mg", 0.839, 0.5991, 0.8834], ["O", 0.7765, 0.232, 0.6844], ["N", 0.4363, 0.4398, 0.8076], ["Mg", 0.3711, 0.3917, 0.9228], ["O", 0.1177, 0.231, 0.5138], ["O", 0.2366, 0.7133, 0.9016], ["O", 0.4499, 0.0604, 0.819], ["O", 0.0119, 0.8444, 0.8737], ["Mg", 0.1781, 0.2699, 0.936], ["O", 0.3023, 0.2432, 0.8069], ["Mg", 0.3836, 0.9516, 0.5038], ["Mg", 0.1535, 0.0954, 0.5417], ["Mg", 0.8415, 0.3629, 0.5089], ["Nd", 0.5732, 0.6746, 0.9012], ["Nd", 0.146, 0.6804, 0.6717], ["Mg", 0.1714, 0.1313, 0.6313], ["Nd", 0.5678, 0.2498, 0.4975], ["Mg", 0.0307, 0.8543, 0.4984], ["O", 0.9574, 0.7555, 0.9614], ["Nd", 0.6475, 0.3896, 0.9067], ["O", 0.4127, 0.9642, 0.7025], ["O", 0.8602, 0.5353, 0.7497], ["O", 0.2558, 0.4673, 0.869], ["O", 0.5216, 0.5396, 0.6901], ["Mg", 0.033, 0.6905, 0.8516], ["O", 0.0945, 0.112, 0.8355], ["Mg", 0.4689, 0.9493, 0.8591]]}, "definitions": "The barrier for holes is the channel's valence edge less the insulator's, and that for electrons is the insulator's conduction edge less the channel's. By our own rule, the glass's valence edge passes over one filled level for every 20 anions, which in oxides usually puts it 0.2 to 0.7 eV under the highest, and with nitrogen can put it further. Its conduction edge passes over up to as many empty levels that are spread over fewer than ten atoms.", "run_times": ["r²SCAN and HSE06 on the channel's crystal in our DFT code (8 atoms): 64 s on 16 vCPUs (AMD EPYC).", "melt, quench and vibrations of the glass with PET-MAD, 6 runs (111 atoms): 1,107 to 4,014 s each on 4 vCPUs (AMD EPYC, Intel Xeon).", "r²SCAN relaxation of the glass in our DFT code, 6 runs (111 atoms): 157 to 807 s each on 16 vCPUs (AMD EPYC, Intel Xeon).", "levels of the glass in our DFT code, once with HSE06 and twice with dielectric-dependent PBE0, 6 runs (111 atoms): 294 to 798 s each on 16 vCPUs (AMD EPYC, Intel Xeon).", "melt and quench of the insulator on the channel with PET-MAD, 10 runs (265 atoms): 499 to 1,721 s each on 16 vCPUs (AMD EPYC, Intel Xeon).", "r²SCAN relaxation of the stack in our DFT code, 10 runs (265 atoms): 516 to 1,469 s each on 16 vCPUs (AMD EPYC, Intel Xeon)."]}